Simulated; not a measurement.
{"material": "amorphous La₄₀Si₃₆Al₂₄ oxide", "family": "silicate, aluminate and oxynitride glasses", "design": {"Al": 24, "Mg": 0, "Sr": 0, "La": 40, "Y": 0, "Sc": 0, "Ta": 0, "Ti": 0, "nitrogen": 0}, "nominal_atomic_percent": {"La": 14.93, "Si": 13.43, "Al": 8.96, "O": 62.69}, "method": "A learned potential (a NEP fitted to r²SCAN) cooled 16 melts of about 402 atoms from 3560 K at 7 K/ps in LAMMPS. Anions were kept from pairing in the melts, and any percentage of N in the name is of the anions. The densities and neighbours are the potential's, at 300 K, over the 16 that stayed amorphous. The mean coordination counts the anions around a cation, which lie within 2.4 Å of Al, 3.2 Å of La and 2.1 Å of Si. The neighbours are counted in the same way. The rest are means over small cells, which the potential quenched faster. r²SCAN in the DFT code relaxed the atoms without spin, in a cell whose volume the potential had set, and HSE06 was run on the result. A gap lies between a cell's highest filled and lowest empty levels at Γ, so tail and defect states count. The formation energy is from the elements' crystals and O₂ and N₂ molecules, with no correction. The quench is many orders of magnitude faster than any real melt's, and the glass has no hydrogen or pores, so a deposited film may be denser or lighter. This composition may crystallise or unmix when it is really melted.", "check_against_measurements": {"summary": "This method's density was compared with 56 measurements on bulk silicate, aluminate and oxynitride glasses, of which 23 were new after the potential's last refit. It was 4% low on average and 11% low at worst, in the only glass with Ta, and a change between two glasses was off by 3.7% (root mean square). Only one glass had Ti, and every one with nitrogen also had Mg, Sr, Sc, Y or La. The number density is the same quantity over the known mean mass, so it has the same errors. No deposited film was compared, and nor was any gap, formation energy or coordination number.", "properties": {"density": {"bar": "met", "least_change_taken_as_resolved": "8%"}, "number density": {"bar": "met", "least_change_taken_as_resolved": "8%"}}}, "density_g_per_cm3": {"mean": 4.264, "standard_error": 0.01}, "atoms_per_nm3": {"mean": 69.489, "standard_error": 0.17}, "mean_coordination": {"mean": 5.337, "standard_error": 0.014}, "formation_energy_ev_per_atom": {"mean": -3.323, "standard_error": 0.005}, "r2scan_gap_ev": {"mean": 4.266, "standard_error": 0.03}, "hse06_gap_ev": {"mean": 5.47, "standard_error": 0.041}, "each_glass_density_g_per_cm3": [4.34, 4.309, 4.291, 4.21, 4.286, 4.244, 4.21, 4.332, 4.23, 4.269, 4.288, 4.278, 4.239, 4.227, 4.231, 4.232], "neighbours": {"Al": {"O": {"number": 4.16, "distance_angstrom": 1.785}}, "La": {"O": {"number": 7.243, "distance_angstrom": 2.58}}, "Si": {"O": {"number": 4.003, "distance_angstrom": 1.635}}}, "small_cells": {"asked": 6, "relaxed": 6, "with_hse06": 6, "whose_relaxation_ended_early": 0, "with_crystalline_order": 0}, "run_times": ["a learned potential's quench at 7 K/ps in LAMMPS, 4 melts to a run, 4 runs (402 atoms): 3,388 to 3,438 s each on 4 vCPUs (AMD EPYC).", "a learned potential's quench of 6 small cells in LAMMPS (78 atoms): 215 s on 4 vCPUs (AMD EPYC).", "r²SCAN relaxation, 6 runs (78 to 83 atoms): 33 to 167 s each on 16 vCPUs (AMD EPYC, Intel Xeon).", "r²SCAN single point, 6 runs (78 to 83 atoms): 6 to 22 s each on 16 vCPUs (AMD EPYC, Intel Xeon).", "HSE06 single point, 6 runs (78 to 83 atoms): 22 to 54 s each on 16 vCPUs (AMD EPYC, Intel Xeon)."]}